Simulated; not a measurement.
{"formula": "Li2ZnSnSe4", "space_group": "Pc", "property": "infrared spectrum", "method": {"name": "r²SCAN, from the harmonic vibrations at Γ and the Born charges", "program": "dft", "known_error": "In our tests of r²SCAN on 200 measured infrared and Raman lines of 41 crystals, half of the frequencies were within 1.6% and nine in ten within 7%, soft ones worst, but no intensity was compared with a measurement."}, "notes": ["By symmetry, the optical modes are 22A′ + 23A″, seen in both Raman and infrared spectra.", "Only a few kinds of bond are examined in naming a mode's motion, so it may also stretch others.", "The lines are at their harmonic, transverse frequencies. Stability away from Γ wasn't calculated. Intensities are areas, averaged over directions and for a mole of the formula as it's written. A relative one has the largest as 100. Brackets give the direction of the field that is absorbed. Only the main shares of the kinetic energy are given.", "The values leave out spin–orbit coupling.", "The remaining notes are on the crystal's structure and ground state.", "The gap in r²SCAN is typically 20 to 30% too narrow, by our tests."], "caution": "Some of these results are doubtful; see the notes after them.", "values": {"infrared_active_lines": 45, "strongest_line_cm-1": 314, "its_intensity_km_per_mol": 219, "total_intensity_km_per_mol": 1818, "highest_polar_longitudinal_frequency_cm-1": 362, "lines": [{"frequency_cm-1": 46, "symmetry": "A″ (∥ b)", "relative_intensity": 0, "raman_active": true, "kinetic_energy": "Se 61%, Sn 30%"}, {"frequency_cm-1": 50, "symmetry": "A′ (⊥ b)", "relative_intensity": 0, "raman_active": true, "kinetic_energy": "Se 58%, Sn 25%, Zn 15%"}, {"frequency_cm-1": 50, "symmetry": "A″ (∥ b)", "relative_intensity": 0, "raman_active": true, "kinetic_energy": "Se 66%, Zn 21%"}, {"frequency_cm-1": 63, "symmetry": "A″ (∥ b)", "relative_intensity": 0, "raman_active": true, "kinetic_energy": "Se 48%, Sn 34%, Zn 17%"}, {"frequency_cm-1": 68, "symmetry": "A′ (⊥ b)", "relative_intensity": 0, "raman_active": true, "kinetic_energy": "Se 79%"}, {"frequency_cm-1": 73, "symmetry": "A′ (⊥ b)", "relative_intensity": 0, "raman_active": true, "kinetic_energy": "Se 69%, Sn 16%", "motion": "bends ZnSe₄ groups"}, {"frequency_cm-1": 76, "symmetry": "A″ (∥ b)", "relative_intensity": 0, "raman_active": true, "kinetic_energy": "Se 66%, Zn 21%"}, {"frequency_cm-1": 79, "symmetry": "A′ (⊥ b)", "relative_intensity": 0, "raman_active": true, "kinetic_energy": "Se 65%, Zn 25%"}, {"frequency_cm-1": 80, "symmetry": "A″ (∥ b)", "relative_intensity": 2, "raman_active": true, "kinetic_energy": "Se 77%", "motion": "bends ZnSe₄ groups"}, {"frequency_cm-1": 89, "symmetry": "A″ (∥ b)", "relative_intensity": 6, "raman_active": true, "kinetic_energy": "Se 67%"}, {"frequency_cm-1": 92, "symmetry": "A′ (⊥ b)", "relative_intensity": 2, "raman_active": true, "kinetic_energy": "Se 49%, Zn 32%, Sn 17%", "motion": "bends ZnSe₄ groups"}, {"frequency_cm-1": 96, "symmetry": "A″ (∥ b)", "relative_intensity": 1, "raman_active": true, "kinetic_energy": "Se 85%", "motion": "bends ZnSe₄ groups"}, {"frequency_cm-1": 96, "symmetry": "A′ (⊥ b)", "relative_intensity": 3, "raman_active": true, "kinetic_energy": "Se 67%, Sn 16%", "motion": "bends ZnSe₄ groups"}, {"frequency_cm-1": 97, "symmetry": "A′ (⊥ b)", "relative_intensity": 5, "raman_active": true, "kinetic_energy": "Se 57%, Sn 29%"}, {"frequency_cm-1": 108, "symmetry": "A″ (∥ b)", "relative_intensity": 0, "raman_active": true, "kinetic_energy": "Se 58%, Zn 22%, Sn 19%"}, {"frequency_cm-1": 115, "symmetry": "A″ (∥ b)", "relative_intensity": 2, "raman_active": true, "kinetic_energy": "Se 81%"}, {"frequency_cm-1": 117, "symmetry": "A′ (⊥ b)", "relative_intensity": 0, "raman_active": true, "kinetic_energy": "Se 94%"}, {"frequency_cm-1": 154, "symmetry": "A′ (⊥ b)", "relative_intensity": 0, "raman_active": true, "kinetic_energy": "Se 99%", "motion": "stretches Zn–Se symmetrically"}, {"frequency_cm-1": 156, "symmetry": "A″ (∥ b)", "relative_intensity": 0, "raman_active": true, "kinetic_energy": "Se 89%", "motion": "stretches Zn–Se symmetrically"}, {"frequency_cm-1": 179, "symmetry": "A″ (∥ b)", "relative_intensity": 5, "raman_active": true, "kinetic_energy": "Se 71%, Zn 27%"}, {"frequency_cm-1": 191, "symmetry": "A′ (⊥ b)", "relative_intensity": 7, "raman_active": true, "kinetic_energy": "Zn 49%, Se 48%", "motion": "stretches Zn–Se antisymmetrically"}, {"frequency_cm-1": 195, "symmetry": "A′ (⊥ b)", "relative_intensity": 40, "raman_active": true, "kinetic_energy": "Se 53%, Zn 44%", "motion": "stretches Zn–Se antisymmetrically"}, {"frequency_cm-1": 197, "symmetry": "A′ (⊥ b)", "relative_intensity": 8, "raman_active": true, "kinetic_energy": "Se 90%"}, {"frequency_cm-1": 197, "symmetry": "A″ (∥ b)", "relative_intensity": 45, "raman_active": true, "kinetic_energy": "Se 57%, Zn 42%", "motion": "stretches Zn–Se antisymmetrically"}, {"frequency_cm-1": 204, "symmetry": "A″ (∥ b)", "relative_intensity": 0, "raman_active": true, "kinetic_energy": "Se 59%, Zn 40%", "motion": "stretches Zn–Se antisymmetrically"}, {"frequency_cm-1": 206, "symmetry": "A′ (⊥ b)", "relative_intensity": 46, "raman_active": true, "kinetic_energy": "Zn 51%, Se 46%", "motion": "stretches Zn–Se antisymmetrically"}, {"frequency_cm-1": 211, "symmetry": "A″ (∥ b)", "relative_intensity": 0, "raman_active": true, "kinetic_energy": "Se 55%, Zn 44%", "motion": "stretches Zn–Se antisymmetrically"}, {"frequency_cm-1": 229, "symmetry": "A′ (⊥ b)", "relative_intensity": 37, "raman_active": true, "kinetic_energy": "Se 57%, Sn 42%", "motion": "stretches Sn–Se"}, {"frequency_cm-1": 232, "symmetry": "A′ (⊥ b)", "relative_intensity": 15, "raman_active": true, "kinetic_energy": "Se 58%, Sn 42%", "motion": "stretches Sn–Se"}, {"frequency_cm-1": 235, "symmetry": "A′ (⊥ b)", "relative_intensity": 54, "raman_active": true, "kinetic_energy": "Se 57%, Sn 43%", "motion": "stretches Sn–Se"}, {"frequency_cm-1": 235, "symmetry": "A″ (∥ b)", "relative_intensity": 37, "raman_active": true, "kinetic_energy": "Se 54%, Sn 45%", "motion": "stretches Sn–Se"}, {"frequency_cm-1": 235, "symmetry": "A″ (∥ b)", "relative_intensity": 0, "raman_active": true, "kinetic_energy": "Se 56%, Sn 43%", "motion": "stretches Sn–Se"}, {"frequency_cm-1": 241, "symmetry": "A″ (∥ b)", "relative_intensity": 12, "raman_active": true, "kinetic_energy": "Se 55%, Sn 43%", "motion": "stretches Sn–Se"}, {"frequency_cm-1": 300, "symmetry": "A′ (⊥ b)", "relative_intensity": 74, "raman_active": true, "kinetic_energy": "Li 95%"}, {"frequency_cm-1": 303, "symmetry": "A″ (∥ b)", "relative_intensity": 0, "raman_active": true, "kinetic_energy": "Li 94%"}, {"frequency_cm-1": 312, "symmetry": "A″ (∥ b)", "relative_intensity": 3, "raman_active": true, "kinetic_energy": "Li 93%"}, {"frequency_cm-1": 314, "symmetry": "A′ (⊥ b)", "relative_intensity": 100, "raman_active": true, "kinetic_energy": "Li 94%"}, {"frequency_cm-1": 315, "symmetry": "A′ (⊥ b)", "relative_intensity": 68, "raman_active": true, "kinetic_energy": "Li 94%"}, {"frequency_cm-1": 325, "symmetry": "A′ (⊥ b)", "relative_intensity": 35, "raman_active": true, "kinetic_energy": "Li 94%"}, {"frequency_cm-1": 325, "symmetry": "A″ (∥ b)", "relative_intensity": 82, "raman_active": true, "kinetic_energy": "Li 94%"}, {"frequency_cm-1": 329, "symmetry": "A″ (∥ b)", "relative_intensity": 25, "raman_active": true, "kinetic_energy": "Li 95%"}, {"frequency_cm-1": 337, "symmetry": "A″ (∥ b)", "relative_intensity": 34, "raman_active": true, "kinetic_energy": "Li 93%"}, {"frequency_cm-1": 338, "symmetry": "A′ (⊥ b)", "relative_intensity": 3, "raman_active": true, "kinetic_energy": "Li 94%"}, {"frequency_cm-1": 342, "symmetry": "A′ (⊥ b)", "relative_intensity": 72, "raman_active": true, "kinetic_energy": "Li 95%"}, {"frequency_cm-1": 350, "symmetry": "A″ (∥ b)", "relative_intensity": 4, "raman_active": true, "kinetic_energy": "Li 95%"}]}, "structure": {"cell": {"a": 6.732, "b": 7.068, "c": 10.738, "beta": 128.78}, "sites": [["Li", "2a", 0, 0.1598, 0], ["Li", "2a", 0.2534, 0.335, 0.755], ["Zn", "2a", 0.7475, 0.3249, 0.2509], ["Sn", "2a", 0.4995, 0.1729, 0.5028], ["Se", "2a", 0.1166, 0.1822, 0.4982], ["Se", "2a", 0.382, 0.3277, 0.2515], ["Se", "2a", 0.6275, 0.1673, 0.0086], ["Se", "2a", 0.8689, 0.3455, 0.7507]], "relaxed_in": "r²SCAN", "starting_structure": "a measured one from the Crystallography Open Database"}, "ground_state": {"method": "r²SCAN", "program": "dft", "energy_above_hull_meV_per_atom": 0, "magnetic_order": "none"}, "notes_on_the_results": {"notes": ["The second strongest line, at 325 cm⁻¹, is 82% as strong as the strongest, so a small error could make them change places.", "The Born charges, as means over directions and each element's atoms, are 1.03 for Li, 2.06 for Zn, 2.87 for Sn and −1.75 for Se. A line's dipole needn't follow from the mean Born charges, since their principal values run from −2.28 to −1.32 for Se."]}, "run_times": {"this_property": ["r²SCAN DFPT Γ-point phonons, permittivity and Born charges with their ground state (16 atoms, 36 k-points, further k-points of its own for the field's response): 2.0 min on 16 vCPUs (AMD EPYC)."]}}